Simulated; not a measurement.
{"formula": "SrPdPtSi2", "space_group": "I-4m2", "property": "core-level shift in X-ray photoemission", "of": {"line": "Sr 3d", "reference": "strontium, in space group 225"}, "method": {"name": "r²SCAN without spin–orbit coupling, with a core electron lifted to the Fermi level on one atom in a supercell of 40 atoms, and the valence electrons relaxed (ΔSCF). Our own script subtracts the reference crystal's result", "program": "VASP 6.6.1", "known_error": "In our tests on 43 lines of metals it missed the measured shifts by 0.3 eV on average, and Pd's and Pt's in intermetallics were about 0.6 too high."}, "notes": ["A positive shift is a higher binding energy than the reference's. The initial-state part is from the level's depth in the ground state, and the screening part is positive where the hole is screened less well than in the reference. Satellites, vibrations and surfaces are left out.", "The level's depth is from the crystal's own cell, and the screening part from two runs of the supercell with the same settings, with the hole and without. There the hole's atom is a species of its own, and the others may have softer PAW files.", "The reference was calculated at its measured structure."], "values": {"binding_energy_from_the_fermi_level_eV": 132.4, "binding_energy_shift_eV": -1.8, "initial_state_part_eV": -2.09, "screening_part_eV": 0.29, "counted_from": "the Fermi level", "reference_counted_from": "the Fermi level"}, "structure": {"cell": {"a": 4.296, "c": 10.033}, "sites": [["Sr", "2a", 0, 0, 0], ["Pd", "2c", 0, 0.5, 0.25], ["Pt", "2d", 0, 0.5, 0.75], ["Si", "4e", 0, 0, 0.3713]], "relaxed_in": "r²SCAN", "starting_structure": "a calculated one from the Alexandria database"}, "ground_state": {"method": "r²SCAN", "program": "our DFT code", "energy_above_hull_meV_per_atom": 29, "magnetic_order": "none"}, "run_times": {"this_property": ["VASP, r²SCAN ground state with its core levels, 2 runs: 19 s (1 atom, 16×16×16 k-mesh) and 44 s (5 atoms, 972 k-points) on 16 vCPUs (AMD EPYC).", "VASP, r²SCAN ΔSCF core-level binding energy from a ground state and a core-hole run, 2 runs: 4.7 min (40 atoms, 32 k-points) and 13 min (27 atoms, 16 k-points) on 16 vCPUs (Intel Xeon).", "Together these used 5.0 vCPU-hours.", "Its runs, timed or not, include those on its reference."]}}